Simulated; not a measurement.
{"formula": "Ba2Mg12Si7", "space_group": "P-3", "property": "electric field gradients and quadrupole couplings", "method": {"name": "r²SCAN", "program": "dft", "known_error": "In our tests on 74 crystals, 83 quadrupole couplings of various elements lay typically 10% from the measured ones, and within 25% four times in five, though small ones can be far off."}, "notes": ["The gradients are for atoms at rest. Vzz is the tensor's principal value of largest size. A coupling is the size of eQVzz/h, for the isotope's tabulated quadrupole moment Q (Stone, IAEA, INDC(NDS)-0833, 2021). A site's number counts its element's sites in the structure's order."], "caution": "Some of these results are doubtful; see the notes after them.", "structure": {"cell": {"a": 11.033, "c": 4.412}, "sites": [["Ba", "2d", "1/3", "2/3", 0.2426], ["Mg", "6g", 0.0509, 0.4291, 0.7481], ["Mg", "6g", 0.1111, 0.2542, 0.2402], ["Si", "1a", 0, 0, 0], ["Si", "6g", 0.1123, 0.7038, 0.7446]], "relaxed_in": "r²SCAN", "starting_structure": "a calculated one from the Alexandria database"}, "values": {"sites": {"Ba": {"Vzz_1e21_V_per_m2": -5.84, "asymmetry": 0.0, "isotope": "137Ba", "quadrupole_coupling_size_MHz": 33.3, "highest_NQR_line_MHz": 16.6}, "Mg1": {"Vzz_1e21_V_per_m2": -0.48, "asymmetry": 0.59, "Vzz_axis": "at right angles to c", "isotope": "25Mg", "quadrupole_coupling_size_MHz": 2.31, "highest_NQR_line_MHz": 0.654}, "Mg2": {"Vzz_1e21_V_per_m2": 1.27, "asymmetry": 0.42, "Vzz_axis": "at 84° to its shortest bond (to Si)", "isotope": "25Mg", "quadrupole_coupling_size_MHz": 6.1, "highest_NQR_line_MHz": 1.77}, "Si1": {"Vzz_1e21_V_per_m2": 2.08, "asymmetry": 0.0}, "Si2": {"Vzz_1e21_V_per_m2": 0.98, "asymmetry": 0.98}}}, "ground_state": {"method": "r²SCAN", "program": "dft", "energy_above_hull_meV_per_atom": 15, "magnetic_order": "none"}, "notes_on_the_results": {"notes": ["Where the asymmetry is near 1, Vzz's sign and axis say little.", "The remaining notes are on the crystal's structure and ground state.", "Another structure of this formula, one built by analogy with a form of Ba₂Mg₁₂Pt₇, in space group P-6, lies 10 meV per atom below the crystal.", "In r²SCAN, a gap as narrow as this crystal's is often half the real one, or less."]}, "run_times": {"this_property": ["r²SCAN single point with electric field gradients (21 atoms, 84 k-points): 8 s on 16 vCPUs (AMD EPYC)."]}}